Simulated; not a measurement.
{"formula": "LaFe4Ga8", "space_group": "I4/mmm", "property": "Bader charges", "method": {"name": "r²SCAN, with Bader's analysis of the density", "program": "our DFT code", "known_error": "In our tests on over 100 crystals, our DFT code's and VASP's mean charges of an element differed by 0.01 e in the median, and by about 0.3 e at most, in perchlorates, where our DFT code's match a calculation with all the electrons."}, "notes": ["Sites are numbered by element in the order of the structure's list, and are given only where an element's atoms differ by 0.05 e or more.", "A Bader charge is not an oxidation state: in a salt it's usually smaller, and in an alloy it also counts how the atoms share the space.", "Our own script averages the atoms' charges, and gives any maximum of the density on a bond between two like atoms of a non-metal or metalloid to those atoms.", "Electrons between the atoms, as in an electride, count as an atom's unless the density has a maximum there.", "The remaining notes are on the crystal's structure and ground state.", "r²SCAN puts the magnetic metals Cr, Fe and Co too low in energy beside many of their compounds, so one that has been made can seem unstable, most of all where that element is among its competing phases.", "r²SCAN can give a metal moments that are too large, or that the real one lacks, and can choose the wrong order."], "caution": "The crystal's structure or ground state is in some doubt; see the notes after the results.", "values": {"mean_charges_e": {"La": 1.39, "Fe": -0.06, "Ga": -0.14}, "charges_of_unlike_sites_e": {"Ga1": -0.11, "Ga2": -0.18}, "mean_basin_volumes_Å3": {"La": 20.6, "Fe": 13.2, "Ga": 15.8}}, "structure": {"cell": {"a": 8.884, "c": 5.072}, "sites": [["La", "2a", 0, 0, 0], ["Fe", "8f", 0.25, 0.25, 0.25], ["Ga", "8i", 0.3449, 0, 0], ["Ga", "8j", 0.2649, 0.5, 0]], "relaxed_in": "r²SCAN", "starting_structure": "a calculated one from the Alexandria database"}, "ground_state": {"method": "r²SCAN", "program": "our DFT code", "energy_above_hull_meV_per_atom": 52, "magnetic_order": "antiferromagnetic"}, "notes_on_the_results": {"notes": ["The remaining notes are on the crystal's structure and ground state.", "In its magnetic order, a distortion strains the crystal by up to 0.3% and shifts atoms by up to 0.02 Å, which is averaged out in the structure that is given."]}, "run_times": {"this_property": ["Our DFT code, r²SCAN single point with Bader charges (26 atoms, 250 k-points, spin-polarised): 95 s on 16 vCPUs (AMD EPYC)."]}}